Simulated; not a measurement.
{"film": "amorphous Ga–Zn oxide (Ga:Zn = 2:1)", "defect": "one added H", "method": "Plane-wave PAW DFT in VASP 6.6.1, with the potentials In_d, Ga_d_GW, Zn, O and H, at 450 eV, in a periodic amorphous cell of about 72 metal atoms, made self-consistent at the one k-point (¼, ¼, ¼). Each run begins with a rough one in PBEsol, which in a charged cell gives a BRMIX warning, as it starts from neutral atoms. Every run is a single point at a structure that r²SCAN relaxed in our DFT code, in a cell that a learned potential had quenched. A defect's structure is a minimum from a search about one site. It needn't be the lowest there, nor its charge the stable one. The cell has one defect for about 100 O, and a uniform background cancels any charge. Its O are matched to the perfect film's by the least movement, which also names any vacant site, and a distance from the defect is from the nearest of that site and its H. r²SCAN and LAK are meta-GGAs, and HSE06 is a screened hybrid. A quadrupole coupling, as NMR sees it, is C_Q = eQV_zz/h, where V_zz is the largest principal value in size of the electric field gradient at the nucleus, with the atoms at rest and no spin. η is that tensor's asymmetry, from 0 to 1, and near 1 the sign of C_Q means little. Q is 2.85783 for ²H, −25.58 for ¹⁷O, 772 for ¹¹⁵In, 107 for ⁷¹Ga and 122 for ⁶⁷Zn, in mb (Pyykkö, Mol. Phys. 116, 1328, 2018), the last good to 8%. The cores are frozen, so their polarisation is left out. The atoms described are any H, any hydroxyl's O, the nearest metal to any H on metal and, where electrons are trapped, the nearby metal or pair of metals whose spheres gain most s electrons in r²SCAN. Beside an H, those must also match the metals that hold the electrons in our DFT code. If that leaves no O or no metal, the most changed one is added, which is that within 4 Å whose 1s level the defect moves most, up or down. In, Ga and Zn count as bonded to O within 2.65, 2.35 and 2.5 Å, and to H within 2.45, 2.2 and 2.25, and H to O within 1.3.", "film's_making": "The film is modelled by 8 cubic, periodic and stoichiometric cells of 168 atoms, with no surface and no hydrogen of their own. A learned potential cooled each from a melt, at 10 K/ps from 1,900 to 700 K, at no pressure. r²SCAN relaxed the cells to zero pressure, though a cube keeps a shear stress of about 1 GPa, and aged them: it put a vacancy (neutral, and +2) or a proton at each O, or a hydride beside each metal atom, relaxed, undid that and relaxed again, and kept any form that was over 0.04 eV lower with no O–O or metal–metal bond. A wider search can still find lower ones. A sputtered or ALD film isn't made so, and its structure may differ.", "known_errors": "Against PySCF's r²SCAN with all electrons in 11 small molecules, the gradients at In, Ga and Zn were on average 10 to 12% too small with the usual potentials, and 2 to 4% with semicore ones, which free the next s and p shells. With either they were about 4% too small at O, and 3% too large at H. In four cells of amorphous InGaZnO₄, semicore potentials raised In's by 10%, Ga's by 9% and Zn's by 4%. No value here is corrected for that. In five defects' cells with the usual potentials, a cutoff of 600 eV or four k-points moved an element's in r²SCAN by under 1% on average. No larger cell was tried, and no second code has repeated a film.", "lab_check": "Against seven measured couplings of Zn, Ga and O in crystalline oxides and hydroxides, r²SCAN's median miss was 20%, which misses our bar of 15%, LAK's 20% and HSE06's 18%. r²SCAN's were 20 to 26% too small at three Ga, 43% at the one Zn, and up to 17% too large at three O. With semicore potentials, which we tried afterwards, its median miss was 18%. We found none at In or H, or in a film.", "series": "Quadrupole couplings: added H atoms in amorphous Ga–Zn oxide (Ga:Zn = 2:1)", "cell": {"name": "cell 2, site 126", "atoms_with_no_defect": "Ga48 Zn24 O96", "side_Å": 12.77, "film's_density_g/cm³": 5.08}, "charge": "+1", "hydrogen_is": "a hydroxyl", "atoms_within_4_Å_of_the_defect_or_described_below,_by_their_numbers_in_this_cell,_xyz_in_Å": "H 168: 0.00 0.00 0.00; O 101: 0.41 -0.61 -0.70; O 83: -0.17 1.18 1.05; Zn 53: 1.07 0.82 -1.79; Zn 63: 2.20 -0.98 0.28; O 126: 0.40 -1.36 2.05; Zn 48: -0.77 -2.01 -1.36; Ga 24: -0.44 0.28 2.62; O 93: -0.20 2.41 -1.29; O 82: 2.60 0.88 -0.38; Zn 71: 1.59 2.26 0.83; Ga 34: -1.38 2.52 0.32; O 135: -2.51 -1.23 -1.51; O 74: -2.59 1.80 -0.99; Ga 8: -0.27 -3.01 1.58; O 119: -1.06 -3.47 0.01; O 122: -2.17 -0.31 3.05; O 107: -1.51 0.80 -3.49; Ga 46: -1.54 2.44 -2.65; O 140: 2.93 -2.44 -0.88; O 85: 0.43 -3.22 -2.24", "nuclei": [{"nucleus": "²H of atom 168", "is": "a hydroxyl's H", "neighbours_(and_how_many_O_each_metal_has)": "nearest O at 1.017 and 1.59 Å; its O has Zn at 1.91 Å (4 O), Zn at 1.95 Å (4 O), Zn at 2.07 Å (4 O)", "C_Q_MHz": {"r²SCAN": 0.159, "LAK": 0.155, "HSE06": 0.159}, "η": {"r²SCAN": 0.05, "LAK": 0.05, "HSE06": 0.04}}, {"nucleus": "¹⁷O of atom 101", "is": "a hydroxyl's O", "neighbours_(and_how_many_O_each_metal_has)": "Zn at 1.91 Å (4 O), Zn at 1.95 Å (4 O), Zn at 2.07 Å (4 O); H at 1.017 Å", "from_the_defect_Å": 1.02, "in_the_perfect_film": "Zn at 1.81 Å (4 O), Zn at 1.84 Å (4 O), Zn at 1.91 Å (5 O)", "moved_from_there_Å": 0.37, "in_the_perfect_film_in_r²SCAN": {"C_Q_MHz": 5.22, "η": 0.21}, "C_Q_MHz": {"r²SCAN": -3.34, "LAK": -3.66, "HSE06": -3.39}, "η": {"r²SCAN": 0.45, "LAK": 0.38, "HSE06": 0.46}}, {"nucleus": "⁶⁷Zn of atom 53", "is": "the most changed metal within 4 Å", "neighbours": "O at 1.87, 1.91, 2.08 and 2.10 Å; nearest metal Ga at 2.68 Å", "from_the_defect_Å": 2.24, "in_the_perfect_film": "O at 1.81, 1.90, 2.14 and 2.16 Å; nearest metal Ga at 2.71 Å", "moved_from_there_Å": 0.06, "in_the_perfect_film_in_r²SCAN": {"C_Q_MHz": -42.0, "η": 0.27}, "C_Q_MHz": {"r²SCAN": -35.2, "LAK": -35.0, "HSE06": -37.3}, "η": {"r²SCAN": 0.59, "LAK": 0.61, "HSE06": 0.55}}], "other_atoms_within_4_Å": {"columns": "the atom (and its neighbours), its distance from the defect in Å, C_Q in MHz in the perfect film in r²SCAN, the same here in r²SCAN, LAK and HSE06, and η here in r²SCAN", "rows": ["O 83 (Ga2Zn) 1.59 6.24 3.43 3.27 3.56 0.42", "Zn 63 (4 O, was 5 O) 2.43 -28.1 -21.3 -21.7 -22.3 0.77", "O 126 (Ga2Zn, was Ga2Zn2) 2.49 -3.94 -3.89 -3.71 -4.02 0.86", "Zn 48 (4 O) 2.54 31.2 23.1 23.3 23.4 0.87", "Ga 24 (5 O, was 4 O) 2.67 -16.0 14.3 14.5 14.8 0.49", "O 93 (Ga3Zn) 2.74 -1.90 -1.93 -1.89 -1.99 0.76", "O 82 (GaZn3) 2.77 -4.36 -4.02 -3.85 -4.17 0.42", "Zn 71 (4 O) 2.88 8.4 12.8 13.2 13.3 0.95", "Ga 34 (6 O) 2.89 -18.2 -19.8 -20.0 -20.5 0.60", "O 135 (Ga2Zn) 3.17 5.87 5.86 5.40 6.06 0.28", "O 74 (Ga3) 3.30 3.89 3.75 3.52 3.88 0.55", "Ga 8 (4 O) 3.41 -16.5 -14.7 -14.7 -15.3 0.83", "O 119 (Ga3Zn) 3.63 -3.51 -3.37 -3.21 -3.47 0.75", "O 122 (Ga3) 3.75 5.78 5.63 5.19 5.87 0.37", "O 107 (Ga2Zn) 3.88 4.57 4.32 4.03 4.53 0.27", "Ga 46 (5 O) 3.91 9.2 10.1 10.1 10.3 0.26", "O 140 (Ga2Zn) 3.92 -5.07 4.85 4.43 5.10 0.83", "O 85 (Ga2Zn) 3.95 5.28 5.63 5.31 5.80 0.67"]}, "run_times": ["r²SCAN ground state, with core levels and field gradients, in VASP, 2 runs (168 to 169 atoms): 451 to 558 s each on 16 vCPUs (AMD EPYC, Intel Xeon).", "LAK ground state, with core levels and field gradients, in VASP (169 atoms): 747 s on 16 vCPUs (AMD EPYC).", "HSE06 ground state, with core levels and field gradients, in VASP (169 atoms): 3,440 s on 16 vCPUs (Intel Xeon)."]}